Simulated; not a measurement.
{"formula": "MnFe4Ga", "space_group": "P-1", "property": "orbital make-up of the electronic states", "method": {"name": "r²SCAN, with Löwdin's projections of the states", "program": "our DFT code", "known_error": "In our tests on 61 crystals, our DFT code and VASP agreed within 0.05 eV on a centre and 1 point on a share nine times in ten, but another choice of orbitals often changes a share by 10 to 60% of itself, and typically moves a centre by 0.1 eV, or by 0.3 for an early metal's d and 0.7 for a metal's p."}, "notes": ["Our DFT code projects the states on free atoms' orbitals, made orthogonal by Löwdin's method, and our own script averages over energy, so counts and shares are approximate.", "A shell's centre is the mean energy of the middle 80% of its filled states, over all its element's atoms, and its marks are the means around their 10% and 90% points. Its count includes its share of the bonds, so a formally empty shell has one too.", "Energies are from the Fermi level, and states are counted down to −12 eV, or −17 for Ga 4s and Ga 4p. A shell may have gaps between its marks, so its centre is a mean and needn't be a level. Weight in a distant band can pull a mark far out, and the centre too.", "Densities of states are of both spins, and are converged to about 5%, except beside narrow peaks and in dips. Those at the Fermi level are averaged over about 0.1 eV, so beside a steep edge they take in its tail.", "The rest of the states lies in shells that aren't named, such as most elements' outer s, or in no orbital, as between the atoms. Most metals' empty p shells aren't projected on, so their neighbours' counts and shares take in part of that weight.", "The remaining notes are on the crystal's structure and ground state.", "r²SCAN puts the magnetic metals Cr, Fe and Co too low in energy beside many of their compounds, so one that has been made can seem unstable, most of all where that element is among its competing phases.", "r²SCAN can give a metal moments that are too large, or that the real one lacks, and can choose the wrong order."], "values": {"filled_shells": {"Mn 3d": {"electrons_per_atom": 5.7, "centre_eV": -2.39, "lower_mark_eV": -4.4, "upper_mark_eV": -0.9}, "Fe 3d": {"electrons_per_atom": 6.8, "centre_eV": -2.52, "lower_mark_eV": -4.5, "upper_mark_eV": -0.9}, "Ga 4s": {"electrons_per_atom": 1.3, "centre_eV": -7.5, "lower_mark_eV": -9.5, "upper_mark_eV": -2.9}, "Ga 4p": {"electrons_per_atom": 2.9, "centre_eV": -3.73, "lower_mark_eV": -6.5, "upper_mark_eV": -1.1}}, "states_at_the_fermi_level_per_eV_per_atom": 0.57, "mean_states_per_eV_per_atom_in_ranges_from_the_fermi_level": {"−1.5 to 0 eV": 1.08, "−0.3 to 0 eV": 0.55, "0 to 0.3 eV": 0.55, "0 to 1.5 eV": 0.6}, "shares_at_the_fermi_level_percent": {"Fe 3d": 63, "Mn 3d": 17, "Ga 4p": 7, "Ga 4s": 1, "the rest": 12}, "states_at_the_fermi_level_per_eV_per_atom_of_its_element": {"Mn 3d": 0.58, "Fe 3d": 0.54, "Ga 4s": 0.05, "Ga 4p": 0.24}}, "structure": {"cell": {"a": 4.852, "b": 5.74, "c": 6.449, "alpha": 102.93, "beta": 110.39, "gamma": 106.95}, "sites": [["Mn", "2i", 0.2593, 0.2169, 0.0791], ["Fe", "2i", 0.2342, 0.3666, 0.7346], ["Fe", "2i", 0.2571, 0.6973, 0.0842], ["Fe", "2i", 0.2653, 0.5474, 0.4207], ["Fe", "2i", 0.261, 0.0355, 0.4119], ["Ga", "2i", 0.2276, 0.8672, 0.735]], "relaxed_in": "r²SCAN", "starting_structure": "a calculated one from the Alexandria database"}, "ground_state": {"method": "r²SCAN", "program": "our DFT code", "energy_above_hull_meV_per_atom": 50, "magnetic_order": "ferromagnetic"}, "notes_on_the_results": {"notes": ["Within 1.5 eV of the Fermi level the density of states, per eV and atom and averaged over about 0.1 eV, is highest (1.83) at −1.45 eV. Within 1.5 eV of the Fermi level it is lowest (0.51) at +1.10 eV."]}, "run_times": {"this_property": ["Our DFT code, r²SCAN single point with density of states (12 atoms, 441 k-points, 2,496-point k-mesh for the density of states, spin-polarised): 3.8 min on 16 vCPUs (AMD EPYC)."]}}